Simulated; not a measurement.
{"formula": "Rb2Ir3S6", "space_group": "C2/m", "property": "relaxed structure and formation energy", "method": {"name": "r²SCAN", "program": "dft", "known_error": "On compounds other than oxides and halides in our tests, it missed measured formation enthalpies by 0.06 eV per atom and volumes by 1.6% on average. Its competing phases and elements may have used any of our builds. Put on one zero, their energies agreed within 0.13 meV per atom in nine of ten, but about one magnetic run in fifty ended in another state."}, "notes": ["A learned potential took the relaxation's first steps, and DFT finished it. No distortion of lower symmetry was looked for, except any that an order of spins or orbitals brings, so the crystal may be unstable against one.", "The values with spin–orbit coupling rest on a further run, with no atom moved. All the others leave it out.", "The hull is built from a list of measured and predicted phases of these elements, in the same method. Most of those were relaxed by a learned potential and then loosely by DFT, which in a few left the potential's cell as it was.", "In our tests the cohesive energies of 22 transition metals missed by 0.4 eV per atom on average, and a compound carries its elements' errors in proportion.", "The states at the Fermi level are averaged over about 0.1 eV.", "A label such as Ir1 counts that element's sites, in the structure's order.", "The formation energy is relative to bcc Rb, fcc Ir and orthorhombic S₈.", "Our list of phases has no other structure of this formula, so none was compared."], "structure": {"cell": {"a": 6.294, "b": 10.9, "c": 7.598, "beta": 106.03}, "sites": [["Rb", "4g", 0, 0.1667, 0], ["Ir", "2c", 0, 0, 0.5], ["Ir", "4h", 0, 0.3324, 0.5], ["S", "4i", 0.2828, 0, 0.3421], ["S", "8j", 0.2203, 0.1656, 0.6576]], "relaxed_in": "r²SCAN", "before_relaxation": {"source": "a calculated one from the Alexandria database", "space_group": "C2/m", "cell": {"a": 6.363, "b": 11.018, "c": 7.602, "beta": 106.15}, "sites": [["Rb", "4g", 0, 0.1668, 0], ["Ir", "2c", 0, 0, 0.5], ["Ir", "4h", 0, 0.3324, 0.5], ["S", "4i", 0.2832, 0, 0.344], ["S", "8j", 0.2193, 0.1658, 0.6555]]}}, "values": {"formation_energy_eV_per_atom": -0.764, "energy_above_hull_meV_per_atom": 5, "cohesive_energy_eV_per_atom": 4.45, "band_gap_eV": 0.0, "states_at_fermi_level_per_eV_per_atom": 0.6, "unenhanced_sommerfeld_coefficient_mJ_per_K2_per_mol_of_atoms": 1.42, "density_g_per_cm3": 6.23, "volume_Å3_per_atom": 22.77, "magnetic_order": "none", "formation_energy_with_spin_orbit_eV_per_atom": -0.772, "band_gap_with_spin_orbit_eV": 0.0, "states_at_fermi_level_with_spin_orbit_per_eV_per_atom": 0.69, "dimensions_of_bonding": 3, "is_polar": false, "nearest_neighbours_Å": {"Ir–S": 2.39, "Rb–S": 3.27}, "neighbours": {"Rb": "6 S at 3.27 Å", "Ir1": "6 S (4 at 2.39 and 2 at 2.41 Å) [IrS₆ octahedron, angles 81 to 99°]", "Ir2": "6 S (2 at 2.39 and 4 at 2.40 Å) [IrS₆ octahedron, angles 81 to 99°]", "S1": "3 Ir (2 at 2.40 and 1 at 2.41 Å) and 2 Rb at 3.27 Å", "S2": "3 Ir (2 at 2.39 and 1 at 2.40 Å) and 2 Rb at 3.27 Å"}, "shortest_distances_of_other_pairs_Å": {"Ir–Ir": 3.62, "Rb–Rb": 3.63}, "lowest_mixture_of_other_formulas": [{"formula": "RbIrS2", "space_group": "R-3m", "share_of_atoms": 0.606, "formation_energy_eV_per_atom": -0.839, "structure_is_from": "OQMD"}, {"formula": "RbIr4S8", "space_group": "C2/m", "share_of_atoms": 0.394, "formation_energy_eV_per_atom": -0.662, "structure_is_from": "Alexandria"}], "energy_above_that_mixture_meV_per_atom": 5}, "notes_on_the_results": {"notes": ["Through its 6 S, each Ir shares edges with 6 Ir. That count leaves out Rb.", "The relaxed crystal is itself among the listed phases, one from Alexandria.", "Weak moments appear on a coarse mesh of k-points, but not on the finest."]}, "run_times": {"relaxation_and_ground_state": ["The learned potential PET-MAD, first guess at the structure, which DFT may not use (11 atoms): 12 s on 4 vCPUs (AMD EPYC).", "r²SCAN single point, 2 runs (11 atoms): 12 s (40 k-points, spin-polarised) and 19 s (180 k-points, light settings) on 4 vCPUs (Intel Xeon).", "r²SCAN single point, 12 runs: from 9 s (11 atoms, 180 k-points, spin-polarised, light settings) to 35 s (11 atoms, 360 k-points, spin-polarised) on 16 vCPUs (Intel Xeon), summing to 3.6 min.", "r²SCAN relaxation (11 atoms, 180 k-points, spin-polarised, 5 steps): 21 s on 16 vCPUs (Intel Xeon).", "r²SCAN single point with band energies (11 atoms, 192 k-points, bands at 269 k-points): 17 s on 16 vCPUs (Intel Xeon).", "r²SCAN single point with density of states (11 atoms, 100 k-points, 800-point k-mesh for the density of states): 14 s on 16 vCPUs (Intel Xeon).", "r²SCAN+SOC single point with density of states (11 atoms, 100 k-points, 800-point k-mesh for the density of states): 69 s on 16 vCPUs (Intel Xeon).", "Together these used 94 vCPU-minutes."]}}